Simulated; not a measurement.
{"formula": "CaEuPb2", "space_group": "P4/mmm", "property": "plasma frequency and Fermi velocity", "method": {"name": "r²SCAN", "program": "The DFT code and BoltzTraP2 26.3.1", "known_error": "In our tests on 28 metals, its plasma frequencies missed the measured ones by 13% in the median and were mostly too high, most of all in the magnets Fe and FeSn, at 1.7 and 2.6 times the measured."}, "notes": ["BoltzTraP2 interpolated the bands from 1365 irreducible k-points. The sums over the Fermi surface are at 300 K, without spin–orbit coupling. The plasma frequency is Drude's, unscreened. All electrons are taken to have one mean free path λ, which isn't calculated. Correlations that make electrons heavier are left out.", "These are the figures of the magnetic order that is given, and can change much with that order.", "The remaining notes are on the crystal's structure and ground state.", "r²SCAN puts Eu's filled 4f levels too high, which narrows the gap of a compound of divalent Eu or closes it, and its volume can be 5% too small.", "r²SCAN can choose the wrong magnetic order in a metal."], "structure": {"cell": {"a": 5.128, "c": 4.619}, "sites": [["Ca", "1a", 0, 0, 0], ["Eu", "1c", 0.5, 0.5, 0], ["Pb", "2e", 0, 0.5, 0.5]], "relaxed_in": "r²SCAN", "starting_structure": "a calculated one from the Alexandria database"}, "values": {"plasma_frequency_eV": 4.49, "rms_fermi_velocity_1e5_m_per_s": 7.68, "resistivity_times_mean_free_path_1e-16_ohm_m2": 20.5, "lowest_plasma_frequency_eV": 1.9, "highest_plasma_frequency_eV": 5.33, "resistivity_times_mean_free_path_along_best_axis_1e-16_ohm_m2": 15.3, "resistivity_times_mean_free_path_along_worst_axis_1e-16_ohm_m2": 65.2}, "ground_state": {"method": "r²SCAN", "program": "dft", "energy_above_hull_meV_per_atom": 2, "magnetic_order": "antiferromagnetic"}, "notes_on_the_results": {"notes": ["The plasma frequency is 5.33 eV in the ab plane and 1.90 along c, with a root mean square of 4.49. On their own k-mesh, these sums have 0.40 states per eV and atom at the Fermi level.", "The resistivity times λ is 15.3 × 10⁻¹⁶ Ω m² in the ab plane and 65.2 along c, with a harmonic mean of 20.5."]}, "run_times": {"this_property": ["r²SCAN single point with band energies, 10 runs (8 atoms, 384 k-points, spin-polarised): from 16 s (bands at 40 k-points) to 65 s (bands at 320 k-points) on 16 vCPUs (Intel Xeon), summing to 6.4 min.", "BoltzTraP2, band interpolation and Boltzmann transport, 5 runs (8 atoms, 18 bands): from 16 s (40 irreducible k-points) to 33 s (1,365 irreducible k-points) on 4 vCPUs (AMD EPYC), summing to 2.2 min.", "Together these used 1.9 vCPU-hours."]}}